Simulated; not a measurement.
{"material": "amorphous SiO₂/largely crystalline HfO₂ with an oxide layer of Ho, at 3.6×10¹⁴ cations/cm²", "family": "thinner and thicker dipole layers between amorphous silica and largely crystalline hafnia", "design": {"dopant": "Ho", "codopant": null, "share": 50, "cations": 4}, "added_cations_1e14_per_cm2": {"Ho": 3.63}, "method": "Learned potentials made this structure. NEP89 quenched the two films, and PET-MAD relaxed them, and then, with every mass set to 25 u, melted the middle of the stack at 5000 K, held it at 3200 K for 4.5 ps, cooled it to 1400 K in 9 ps and then to 100 K, and relaxed it. r²SCAN in our DFT code at 500 eV (PAW, Γ point, dipole correction) then relaxed it for up to 12 steps, towards 0.12 eV/Å. Atoms tagged 0 stayed where the potentials put them, and those tagged 2 moved as one body. The undoped stacks' and crystalline oxides' values were calculated beforehand in our DFT code, with the same PAW files. A threshold shift is the vacuum step of a blank, which is the same stack with a layer of HfO₂, less this stack's. The learned potential is poor for open 4f shells, so it melted Y in place of Ho, and only the DFT relaxation tells the two apart. There Ho is trivalent, with its 4f electrons held in the core, so their levels are left out of the gap. The blank's layer has as many cations as this one. What HSE06 adds to the blank is taken from a blank with eight. No cell was tested for whether bonds still join the silica to the hafnia.", "check_against_measurements": "At this dose the method failed its check. With La, Al and Y, mean shifts from the blank were 0.165 V off, where predicting no shift gives 0.166, though the three came out in the measured order. From the stack with no layer, which wasn't the check's zero, they were 0.05 V off. The measured values were interpolated or scaled from other doses, and the other elements and quantities are unchecked at this one. No measured shift was compared for Ho.", "limits": "There is no silicon channel, gate metal or fixed charge, and the layer was put at the interface by hand. The potentials have no explicit long-range electrostatics. PET-MAD's energies favour large dipoles more than r²SCAN's do, so it probably exaggerates differences between layers. The slab's free faces can set its gap. The melt's height is fixed by an assumed volume for each oxide, which the added thickness mostly repeats.", "note": "This is one small glass. Its step scatters from glass to glass by 0.6 to 1.2 V, depending on the layer, so only the mean of many is a prediction. A state's shares are as our DFT code divides it among the atoms, and another division would give other shares.", "caution": "Some of these results are doubtful; see the notes after them.", "zero_of_the_shifts": "The blank only adds HfO₂ to HfO₂, which should shift nothing, yet its vacuum step lies 0.21 ± 0.05 V from that of the stack with no layer, for an unknown cause. So the zero of these shifts is unsure by about that much, and those from the blank were mostly more negative than the measured ones. This layer's mean shift is negative from the blank and positive from the stack with no layer, so the calculation doesn't show which way it moves a threshold.", "threshold_shift_of_all_cells_V": {"mean": -0.063, "standard_error": 0.062, "cells": 128, "mean_from_the_stack_with_no_layer": 0.15}, "r2SCAN": {"vacuum_step_hafnia_less_silica_eV": -1.224, "slab_gap_eV": 4.445, "highest_filled_state_shares": {"O": 0.94, "Si": 0.01, "Hf": 0.04, "Ho": 0.0}, "lowest_empty_state_shares": {"O": 0.4, "Si": 0.0, "Hf": 0.58, "Ho": 0.02}, "threshold_shift_V": -1.092, "largest_force_left_eV_per_angstrom": 0.064, "dopants": {"Ho": {"effective_coordination_number": 5.52, "oxygen_bond_angstrom": 2.277, "share_of_its_oxygens_on_Si": 0.55, "share_of_its_oxygens_on_Hf": 0.65}}, "Si_O_Si_bridges": 43, "oxygens_on_one_Si": 10, "O_O_bonds": 0}, "structure_from_the_learned_potentials": {"cell_angstrom": [10.5, 10.5, 28.0], "elements": "O O Si O Si O O O O O Si Si O O O O O O O Si O O Si O O O O O Si O O O O Si O Si O Si O O Si O O O Si O O O Si O Si Si Si Si Si O O O O O O O O O Si Si Si Si O Si O Si Hf O O O Hf Hf O O O O O O Hf Hf O O O O O O O O O O O O O O O Hf Hf O O Hf Hf O O Hf Hf O O O Hf O O Hf Hf Hf O Hf O O O O O Hf O O Hf Hf O Hf O O O O Hf Hf O O Hf Hf Ho Ho O O O O O O Ho Ho", "tags": "0001001101111000001110110011010100000101011001001011111111001111100000001122122121212221211112212222221121111222212211221121211222112111121211121111111111", "positions_angstrom": [[3.497, 2.172, 6.36], [4.709, 10.22, 8.688], [0.591, 2.062, 8.722], [7.475, 2.618, 9.2], [2.102, 1.363, 6.371], [1.678, 7.81, 5.263], [0.724, 1.84, 10.337], [3.14, 9.309, 13.486], [9.574, 1.588, 8.379], [8.291, 0.83, 10.722], [6.096, 3.368, 9.178], [0.282, 6.634, 12.434], [5.57, 3.792, 10.658], [1.025, 2.388, 5.705], [9.637, 4.157, 6.454], [4.038, 8.484, 5.915], [7.383, 0.137, 8.33], [5.687, 0.768, 6.52], [3.495, 4.911, 9.256], [4.191, 4.617, 10.706], [10.085, 6.522, 10.9], [10.448, 8.305, 8.996], [4.734, 10.094, 10.375], [9.941, 7.224, 13.668], [1.365, 6.654, 7.643], [8.922, 6.267, 8.074], [7.967, 7.69, 10.007], [2.204, 7.345, 9.833], [2.509, 8.99, 6.021], [8.436, 9.262, 12.107], [2.26, 10.498, 5.495], [3.546, 9.087, 10.897], [4.19, 7.248, 8.291], [8.236, 1.189, 9.198], [9.948, 6.637, 5.728], [6.011, 10.142, 7.662], [7.526, 5.428, 6.034], [3.559, 6.54, 9.552], [5.747, 3.474, 6.435], [6.106, 9.297, 10.781], [4.978, 2.168, 6.975], [2.635, 7.336, 15.262], [0.989, 5.228, 12.928], [4.911, 2.234, 8.618], [9.001, 5.64, 6.582], [6.822, 7.284, 12.429], [5.216, 6.1, 6.395], [1.629, 1.094, 7.919], [0.718, 1.087, 11.789], [0.963, 3.523, 8.082], [6.538, 7.418, 14.035], [9.381, 7.113, 9.477], [3.754, 8.426, 14.743], [2.417, 8.99, 12.06], [7.319, 8.372, 11.327], [4.323, 6.264, 11.016], [4.857, 7.308, 14.083], [1.74, 7.517, 12.31], [6.573, 4.87, 8.488], [2.074, 9.091, 7.573], [7.105, 0.763, 13.217], [4.538, 0.95, 11.207], [9.812, 1.035, 12.64], [8.306, 8.339, 17.727], [8.342, 0.374, 12.272], [6.244, 4.941, 6.881], [4.938, 7.596, 6.923], [1.471, 7.997, 8.569], [6.199, 8.6, 7.195], [1.042, 6.544, 6.044], [1.518, 5.007, 5.76], [0.704, 3.779, 6.48], [6.166, 0.215, 15.044], [5.883, 7.298, 18.024], [6.384, 6.549, 20.922], [9.884, 4.026, 20.732], [6.238, 5.415, 18.299], [8.134, 5.433, 21.214], [8.129, 9.312, 22.668], [0.345, 8.186, 17.167], [6.384, 4.024, 20.73], [2.899, 7.646, 18.187], [2.883, 6.548, 20.924], [4.636, 9.408, 15.6], [4.633, 5.434, 21.214], [1.132, 0.186, 21.2], [8.137, 6.874, 22.734], [8.124, 0.037, 19.09], [9.883, 1.305, 20.914], [9.211, 3.826, 13.968], [4.522, 5.004, 19.148], [0.653, 2.335, 15.615], [5.873, 4.267, 16.687], [4.631, 9.313, 22.672], [4.633, 6.873, 22.737], [1.236, 5.478, 18.988], [6.38, 9.276, 20.719], [4.632, 4.06, 22.683], [9.884, 6.551, 20.912], [4.631, 1.618, 22.729], [9.884, 9.279, 20.717], [6.384, 8.023, 22.305], [0.589, 3.386, 13.967], [7.39, 1.851, 15.597], [2.883, 9.274, 20.718], [6.501, 9.113, 18.516], [1.276, 1.421, 17.186], [1.629, 2.004, 12.766], [8.147, 5.452, 19.055], [1.132, 5.434, 21.213], [9.884, 8.021, 22.299], [1.134, 4.06, 22.685], [1.133, 1.617, 22.731], [3.235, 2.463, 17.424], [2.883, 8.023, 22.305], [2.882, 1.3, 20.913], [6.586, 10.475, 17.029], [4.139, 3.452, 15.824], [9.883, 2.767, 22.312], [6.383, 2.766, 22.31], [2.436, 10.4, 16.819], [9.864, 9.336, 18.494], [8.132, 4.059, 22.687], [0.892, 2.98, 18.503], [2.881, 4.024, 20.729], [4.741, 10.179, 19.041], [10.242, 5.619, 16.77], [4.631, 0.184, 21.198], [1.128, 6.872, 22.734], [6.383, 1.301, 20.916], [9.881, 4.486, 18.435], [2.722, 4.01, 18.635], [8.133, 1.617, 22.733], [2.948, 9.534, 18.493], [1.153, 10.443, 19.075], [4.666, 1.647, 14.883], [9.883, 0.392, 17.145], [1.132, 9.312, 22.671], [1.711, 6.646, 17.044], [8.133, 0.187, 21.199], [5.097, 4.139, 14.011], [8.579, 3.133, 17.841], [8.144, 1.326, 17.347], [2.883, 2.766, 22.308], [7.241, 3.955, 14.74], [9.118, 7.369, 15.694], [2.613, 3.859, 14.536], [7.285, 6.24, 14.885], [3.286, 4.033, 11.849], [2.974, 5.005, 16.89], [7.122, 8.79, 14.686], [1.284, 10.079, 11.68], [3.237, 5.638, 13.426], [3.961, 2.201, 12.842]]}, "structure_after_r2SCAN": {"cell_angstrom": [10.5, 10.5, 28.0], "elements": "O O Si O Si O O O O O Si Si O O O O O O O Si O O Si O O O O O Si O O O O Si O Si O Si O O Si O O O Si O O O Si O Si Si Si Si Si O O O O O O O O O Si Si Si Si O Si O Si Hf O O O Hf Hf O O O O O O Hf Hf O O O O O O O O O O O O O O O Hf Hf O O Hf Hf O O Hf Hf O O O Hf O O Hf Hf Hf O Hf O O O O O Hf O O Hf Hf O Hf O O O O Hf Hf O O Hf Hf Ho Ho O O O O O O Ho Ho", "tags": "0001001101111000001110110011010100000101011001001011111111001111100000001122122121212221211112212222221121111222212211221121211222112111121211121111111111", "positions_angstrom": [[3.497, 2.172, 6.36], [4.709, 10.22, 8.688], [0.591, 2.062, 8.722], [7.467, 2.609, 9.252], [2.102, 1.363, 6.371], [1.678, 7.81, 5.263], [0.723, 1.855, 10.334], [3.241, 9.371, 13.377], [9.574, 1.588, 8.379], [8.406, 0.791, 10.688], [6.095, 3.365, 9.177], [0.313, 6.695, 12.37], [5.536, 3.778, 10.644], [1.025, 2.388, 5.705], [9.637, 4.157, 6.454], [4.038, 8.484, 5.915], [7.383, 0.137, 8.33], [5.687, 0.768, 6.52], [3.506, 4.913, 9.178], [4.147, 4.581, 10.641], [10.099, 6.517, 10.86], [10.448, 8.305, 8.996], [4.755, 10.086, 10.357], [9.964, 7.308, 13.571], [1.365, 6.654, 7.643], [8.922, 6.267, 8.074], [7.96, 7.681, 9.934], [2.19, 7.316, 9.82], [2.509, 8.99, 6.021], [8.498, 9.198, 12.024], [2.26, 10.498, 5.495], [3.602, 9.023, 10.824], [4.19, 7.248, 8.291], [8.236, 1.189, 9.198], [9.948, 6.637, 5.728], [6.011, 10.142, 7.662], [7.526, 5.428, 6.034], [3.548, 6.531, 9.532], [5.747, 3.474, 6.435], [6.147, 9.329, 10.758], [4.978, 2.168, 6.975], [2.663, 7.379, 15.043], [1.032, 5.308, 12.891], [4.911, 2.234, 8.618], [9.001, 5.64, 6.582], [6.841, 7.251, 12.333], [5.216, 6.1, 6.395], [1.629, 1.094, 7.919], [0.741, 1.052, 11.756], [0.963, 3.523, 8.082], [6.577, 7.426, 13.937], [9.388, 7.111, 9.455], [3.821, 8.456, 14.621], [2.478, 9.001, 11.988], [7.339, 8.358, 11.26], [4.29, 6.221, 10.999], [4.905, 7.318, 13.984], [1.779, 7.553, 12.261], [6.573, 4.87, 8.488], [2.074, 9.091, 7.573], [7.129, 0.712, 13.071], [4.511, 0.93, 11.18], [9.869, 0.924, 12.643], [8.409, 8.476, 17.492], [8.408, 0.301, 12.215], [6.244, 4.941, 6.881], [4.938, 7.596, 6.923], [1.471, 7.997, 8.569], [6.199, 8.6, 7.195], [1.042, 6.544, 6.044], [1.518, 5.007, 5.76], [0.704, 3.779, 6.48], [6.182, 0.265, 14.864], [6.017, 7.394, 17.748], [6.509, 6.724, 20.612], [10.009, 4.201, 20.422], [6.367, 5.506, 18.014], [8.258, 5.609, 20.904], [8.254, 9.488, 22.358], [0.414, 8.273, 16.921], [6.509, 4.2, 20.42], [2.984, 7.809, 17.896], [3.008, 6.723, 20.613], [4.68, 9.411, 15.542], [4.758, 5.61, 20.904], [1.257, 0.361, 20.89], [8.262, 7.049, 22.424], [8.247, 0.187, 18.793], [10.008, 1.48, 20.604], [9.205, 3.845, 13.613], [4.633, 5.157, 18.841], [0.542, 2.611, 15.536], [5.978, 4.324, 16.436], [4.756, 9.489, 22.361], [4.758, 7.048, 22.427], [1.344, 5.62, 18.692], [6.505, 9.452, 20.408], [4.756, 4.235, 22.373], [10.008, 6.726, 20.602], [4.756, 1.793, 22.418], [10.008, 9.455, 20.406], [6.509, 8.198, 21.994], [0.582, 3.459, 13.798], [7.438, 1.949, 15.327], [3.008, 9.45, 20.407], [6.603, 9.218, 18.253], [1.333, 1.561, 16.966], [1.638, 1.97, 12.739], [8.285, 5.612, 18.756], [1.257, 5.609, 20.902], [10.008, 8.197, 21.989], [1.259, 4.235, 22.374], [1.258, 1.792, 22.42], [3.314, 2.559, 17.206], [3.008, 8.198, 21.995], [3.007, 1.476, 20.602], [6.701, 10.594, 16.788], [4.23, 3.525, 15.615], [10.008, 2.942, 22.002], [6.508, 2.942, 22.0], [2.469, 10.555, 16.487], [9.976, 9.478, 18.214], [8.257, 4.235, 22.376], [1.001, 3.108, 18.302], [3.006, 4.199, 20.419], [4.855, 10.33, 18.725], [10.319, 5.7, 16.492], [4.756, 0.36, 20.888], [1.253, 7.048, 22.424], [6.508, 1.476, 20.606], [9.975, 4.568, 18.16], [2.832, 4.139, 18.365], [8.258, 1.793, 22.422], [3.073, 9.698, 18.145], [1.273, 10.617, 18.762], [4.702, 1.688, 14.713], [9.98, 0.498, 16.844], [1.256, 9.488, 22.36], [1.781, 6.744, 16.825], [8.258, 0.363, 20.889], [5.14, 4.194, 13.773], [8.619, 3.253, 17.609], [8.25, 1.452, 17.047], [3.008, 2.942, 21.998], [7.271, 4.011, 14.47], [9.169, 7.418, 15.571], [2.686, 3.834, 14.336], [7.353, 6.26, 14.778], [3.172, 4.014, 11.725], [3.069, 5.105, 16.609], [7.132, 8.814, 14.552], [1.354, 10.078, 11.564], [3.262, 5.669, 13.294], [3.901, 2.236, 12.744]]}, "notes_on_the_results": {"known_limit": "Where our DFT code holds a lanthanide's 4f shell in the core, it uses pslibrary's PAW files with an added f projector. That projector was set by agreement with VASP, so a repeat in VASP isn't wholly independent. "}, "run_times": ["melt and quench of 2 cells with the learned potential PET-MAD, 64 runs (154 atoms): 1,901 to 5,498 s each on 4 vCPUs (AMD EPYC, Intel Xeon).", "r²SCAN relaxation in our DFT code, 128 runs (154 atoms): 103 to 530 s each on 16 vCPUs (AMD EPYC, Intel Xeon).", "HSE06 single point in our DFT code, 4 runs (154 atoms): 610 to 1,066 s each on 16 vCPUs (AMD EPYC, Intel Xeon)."]}